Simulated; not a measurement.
{"formula": "LiIn5Se8", "space_group": "P-42m", "property": "relaxed structure and formation energy", "method": {"name": "r²SCAN+rVV10", "program": "dft"}, "notes": ["A learned potential took the relaxation's first steps, and DFT finished it. No distortion of lower symmetry was looked for, except any that an order of spins or orbitals brings, so the crystal may be unstable against one.", "The hull is built from a list of measured and predicted phases of these elements, in the same method. Most of those were relaxed by a learned potential and then loosely by DFT, which in a few left the potential's cell as it was.", "A label such as In1 counts that element's sites, in the structure's order.", "The formation energy is relative to bcc Li, fcc In and trigonal Se.", "The gap in r²SCAN+rVV10 is typically 20 to 30% too narrow, by our tests."], "values": {"formation_energy_eV_per_atom": -0.768, "energy_above_hull_meV_per_atom": 11, "cohesive_energy_eV_per_atom": 3.37, "band_gap_eV": 1.17, "gap_is_direct": false, "least_direct_gap_eV": 1.22, "density_g_per_cm3": 5.14, "volume_Å3_per_atom": 28.01, "magnetic_order": "none", "dimensions_of_bonding": 3, "is_polar": false, "nearest_neighbours_Å": {"Li–Se": 2.54, "In–Se": 2.55}, "neighbours": {"Li": "4 Se at 2.54 Å [LiSe₄ tetrahedron, angles 106 to 117°]", "In1": "4 Se at 2.61 Å [InSe₄ tetrahedron, angles 105 to 119°]", "In2": "4 Se (2 at 2.55 and 2 at 2.66 Å) [InSe₄ tetrahedron, angles 101 to 113°]", "Se1": "3 In (1 at 2.61 and 2 at 2.66 Å)", "Se2": "1 Li at 2.54 Å and 2 In at 2.55 Å"}, "lowest_mixture_of_other_formulas": [{"formula": "In2Se3", "space_group": "I4_1/amd", "share_of_atoms": 0.714, "formation_energy_eV_per_atom": -0.674, "structure_is_by_analogy": true}, {"formula": "LiInSe2", "space_group": "I-42d", "share_of_atoms": 0.286, "formation_energy_eV_per_atom": -1.027, "structure_is_from": "the Materials Project"}], "energy_above_that_mixture_meV_per_atom": 6}, "structure": {"cell": {"a": 5.787, "c": 11.711}, "sites": [["Li", "1a", 0, 0, 0], ["In", "1b", 0.5, 0.5, 0.5], ["In", "4m", 0, 0.5, 0.2427], ["Se", "4n", 0.2261, 0.2261, 0.3866], ["Se", "4n", 0.2655, 0.2655, 0.887]], "relaxed_in": "r²SCAN+rVV10", "before_relaxation": {"source": "a calculated one, made by putting other elements into a structure from the Materials Project or the Crystallography Open Database and relaxing it with the learned potential PET-OMat", "space_group": "P-42m", "cell": {"a": 5.881, "c": 12.02}, "sites": [["Li", "1a", 0, 0, 0], ["In", "1b", 0.5, 0.5, 0.5], ["In", "4m", 0, 0.5, 0.2441], ["Se", "4n", 0.2281, 0.2281, 0.3863], ["Se", "4n", 0.2626, 0.2626, 0.8836]]}}, "notes_on_the_results": {"notes": ["Through its 4 Se, Li shares corners with 8 In. Through its 4 Se, In1 shares corners with 8 In (In–Se–In 105°). Through its 4 Se, In2 shares corners with 2 Li and 6 In (In–Se–In 101 to 107°).", "The crystal lies 11 meV per atom above another structure of this formula, one from Alexandria in space group F-43m. That structure has a formation energy of −0.779 eV per atom and 25.7 Å³ per atom, and is listed with 14 atoms in its primitive cell. On its own mesh of k-points, that structure's gap is 0.4 eV in r²SCAN+rVV10 (a full calculation, which looks between those k-points, may find it up to 1 eV narrower, or closed).", "No moments survive from a start with parallel spins.", "The band gap is indirect, from A to Γ. The least direct gap lies at Γ."], "on_the_method": {"known_error": "On compounds with a large volume per atom in our tests, it missed measured formation enthalpies by 0.06 eV per atom and volumes by 1.7% on average. Its competing phases and elements may have used any of our builds. Put on one zero, their energies agreed within 0.13 meV per atom in nine of ten, but about one magnetic run in fifty ended in another state."}}, "run_times": {"relaxation_and_ground_state": ["The learned potential PET-MAD, first guess at the structure, which DFT may not use (14 atoms): 15 s on 4 vCPUs (AMD EPYC).", "r²SCAN+rVV10 single point, 2 runs (14 atoms): 16 s (100 k-points) and 26 s (32 k-points, spin-polarised) on 4 vCPUs.", "r²SCAN+rVV10 relaxation (14 atoms, 32 k-points, 6 steps): 22 s on 4 vCPUs (Intel Xeon Platinum 8488C).", "r²SCAN+rVV10 single point with band energies (14 atoms, 32 k-points, bands at 25 k-points): 5 s on 16 vCPUs (AMD EPYC 9R45).", "r²SCAN+rVV10 single point with band energies (14 atoms, 32 k-points, bands at 6 k-points): 17 s on 4 vCPUs (Intel Xeon 6975P-C).", "Together these used 7.7 vCPU-minutes."]}}